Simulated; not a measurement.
{"series": "Wet etching of SiF–Si under the dimer of a nine-atom cage cut from Si(100) and capped with H, with 3 further water molecules", "what_changes": "the etchant", "about": "These values are gathered from the members' own records, and the series may have further members that aren't given here. A pair of members is compared in the methods that have both. The methods disagree on it if two put it in opposite orders, each by more than any stated margin, and it's otherwise too close to tell if one is within that margin. Signs are counted likewise. A percentage is null where the mean size is within the margin. Agreement between methods doesn't show that they're right.", "quantities": [{"quantity": "the free-energy barrier at 25 °C, in kJ/mol, as the largest rise from the separate reactants, their complex or an intermediate", "methods_and_checks": ["Each cluster is a free molecule, whose name gives the bond that breaks after a dash, or as atoms 1 and 2 of its SMILES, and one step's rate isn't a film's etch rate. The functionals' values are def2-TZVPD single points by PySCF 2.15.1, in SMD water unless another continuum is named, on B3LYP-D4's structures, which a learned potential proposed, and with B3LYP-D4's vibrations. Any CCSD(T) is Psi4 1.11's DLPNO, with MP2's correction to the basis limit and ωB97M-V's solvation. The separate reactants are the cluster alone, and the etchant with its waters, each at 1 mol/L but for water, which is pure. Every method's barrier is along the path whose top is the lowest found by ωB97M-V, though it may start from a minimum beside that path, and every method's highest free energy is on that same path, which needn't be the lowest by the other methods. These calculations missed their check against measurements. ωB97M-V's barriers are 13 kJ/mol (17%) off on average for molecules in water, and order 49 of 53 clearly different pairs rightly, but its differences are about as far off as the measured ones are large. Against films' etch rates it's 27 kJ/mol (30%) off for Si, Ge and their compounds, and 44 (54%) too low for metals' oxides. It orders only 24 of 35 clear pairs of films rightly, and wrongly makes nitride faster than silica in dilute HF, and Ge slower than Si in H₂O₂.", {"for": ["OH⁻"], "about": "Water's own path also runs in such a bath, so a barrier above water's doesn't mean that this etchant slows the step."}, {"for": ["H₂O₂, as an oxidant", "HO₂⁻, as an oxidant", "peracetic acid, as an oxidant"], "about": "In our oxidations by peroxides, ωB97M-V is on average 14 kJ/mol (about 12% of the barrier) above CCSD(T) at 100 highest saddles whose O–O is over 1.7 Å, by up to 49, but on average level with it at 292 shorter ones. So a barrier with a long O–O is probably too high, and its choice between two mechanisms with unlike O–O lengths is unreliable."}, {"for": ["H₂O₂, as an oxidant", "HO₂⁻, as an oxidant", "peracetic acid, as an oxidant"], "about": "The products' complex is the lowest oxidised form that was found, which may lie further steps beyond the last saddle."}], "members": [{"member": "water", "note": "Direct.", "ωB97M-V": 93.4, "PBE0-D3(BJ)": 96.0, "r²SCAN-D4": 88.1, "LC-ωPBE-D3(BJ)": 108.8, "ωB97M-V in C-PCM": 107.0}, {"member": "OH⁻", "note": "Associative.", "ωB97M-V": 38.2, "PBE0-D3(BJ)": 42.4, "r²SCAN-D4": 33.2, "LC-ωPBE-D3(BJ)": 43.6, "ωB97M-V in C-PCM": 41.8}, {"member": "HF", "note": "Associative. Its record lists a doubt.", "ωB97M-V": 81.8, "PBE0-D3(BJ)": 89.7, "r²SCAN-D4": 82.2, "LC-ωPBE-D3(BJ)": 100.4, "ωB97M-V in C-PCM": 96.7}, {"member": "F⁻", "note": "Associative. Its record lists a doubt.", "ωB97M-V": 62.6, "PBE0-D3(BJ)": 78.4, "r²SCAN-D4": 65.0, "LC-ωPBE-D3(BJ)": 95.9, "ωB97M-V in C-PCM": 57.8}, {"member": "HF₂⁻", "note": "Associative. Its record lists a doubt.", "ωB97M-V": 75.1, "PBE0-D3(BJ)": 91.1, "LC-ωPBE-D3(BJ)": 111.7, "ωB97M-V in C-PCM": 71.4}, {"member": "H₂O₂, as an oxidant", "note": "Oxidation in several steps.", "ωB97M-V": 84.5, "PBE0-D3(BJ)": 70.3, "LC-ωPBE-D3(BJ)": 103.1, "ωB97M-V in C-PCM": 97.3}, {"member": "HO₂⁻, as an oxidant", "note": "Oxidation in several steps.", "ωB97M-V": 34.4, "PBE0-D3(BJ)": 45.6, "r²SCAN-D4": 35.9, "LC-ωPBE-D3(BJ)": 44.7, "ωB97M-V in C-PCM": 40.7}, {"member": "peracetic acid, as an oxidant", "note": "Oxidation in several steps.", "ωB97M-V": 74.1, "PBE0-D3(BJ)": 67.7, "r²SCAN-D4": 58.6, "LC-ωPBE-D3(BJ)": 86.4, "ωB97M-V in C-PCM": 90.0}]}, {"quantity": "the path's highest free energy above the separate reactants at 25 °C, in kJ/mol", "methods_and_checks": ["Each cluster is a free molecule, whose name gives the bond that breaks after a dash, or as atoms 1 and 2 of its SMILES, and one step's rate isn't a film's etch rate. The functionals' values are def2-TZVPD single points by PySCF 2.15.1, in SMD water unless another continuum is named, on B3LYP-D4's structures, which a learned potential proposed, and with B3LYP-D4's vibrations. Any CCSD(T) is Psi4 1.11's DLPNO, with MP2's correction to the basis limit and ωB97M-V's solvation. The separate reactants are the cluster alone, and the etchant with its waters, each at 1 mol/L but for water, which is pure. Every method's barrier is along the path whose top is the lowest found by ωB97M-V, though it may start from a minimum beside that path, and every method's highest free energy is on that same path, which needn't be the lowest by the other methods. These calculations missed their check against measurements. ωB97M-V's barriers are 13 kJ/mol (17%) off on average for molecules in water, and order 49 of 53 clearly different pairs rightly, but its differences are about as far off as the measured ones are large. Against films' etch rates it's 27 kJ/mol (30%) off for Si, Ge and their compounds, and 44 (54%) too low for metals' oxides. It orders only 24 of 35 clear pairs of films rightly, and wrongly makes nitride faster than silica in dilute HF, and Ge slower than Si in H₂O₂.", {"for": ["OH⁻"], "about": "Water's own path also runs in such a bath, so a barrier above water's doesn't mean that this etchant slows the step."}, {"for": ["H₂O₂, as an oxidant", "HO₂⁻, as an oxidant", "peracetic acid, as an oxidant"], "about": "In our oxidations by peroxides, ωB97M-V is on average 14 kJ/mol (about 12% of the barrier) above CCSD(T) at 100 highest saddles whose O–O is over 1.7 Å, by up to 49, but on average level with it at 292 shorter ones. So a barrier with a long O–O is probably too high, and its choice between two mechanisms with unlike O–O lengths is unreliable."}, {"for": ["H₂O₂, as an oxidant", "HO₂⁻, as an oxidant", "peracetic acid, as an oxidant"], "about": "The products' complex is the lowest oxidised form that was found, which may lie further steps beyond the last saddle."}], "members": [{"member": "water", "ωB97M-V": 93.4, "PBE0-D3(BJ)": 96.0, "r²SCAN-D4": 88.1, "LC-ωPBE-D3(BJ)": 108.8, "ωB97M-V in C-PCM": 107.0}, {"member": "OH⁻", "ωB97M-V": 38.2, "PBE0-D3(BJ)": 42.4, "r²SCAN-D4": 33.2, "LC-ωPBE-D3(BJ)": 43.6, "ωB97M-V in C-PCM": 41.8}, {"member": "HF", "ωB97M-V": 81.8, "PBE0-D3(BJ)": 89.7, "r²SCAN-D4": 82.2, "LC-ωPBE-D3(BJ)": 100.4, "ωB97M-V in C-PCM": 96.7}, {"member": "F⁻", "ωB97M-V": 62.6, "PBE0-D3(BJ)": 78.4, "r²SCAN-D4": 65.0, "LC-ωPBE-D3(BJ)": 95.9, "ωB97M-V in C-PCM": 57.8}, {"member": "HF₂⁻", "ωB97M-V": 75.1, "PBE0-D3(BJ)": 91.1, "LC-ωPBE-D3(BJ)": 111.7, "ωB97M-V in C-PCM": 71.4}, {"member": "H₂O₂, as an oxidant", "ωB97M-V": 84.5, "PBE0-D3(BJ)": 70.3, "LC-ωPBE-D3(BJ)": 103.1, "ωB97M-V in C-PCM": 97.3}, {"member": "HO₂⁻, as an oxidant", "ωB97M-V": 34.4, "PBE0-D3(BJ)": 45.6, "r²SCAN-D4": 35.9, "LC-ωPBE-D3(BJ)": 44.7, "ωB97M-V in C-PCM": 40.7}, {"member": "peracetic acid, as an oxidant", "ωB97M-V": 74.1, "PBE0-D3(BJ)": 67.7, "r²SCAN-D4": 58.6, "LC-ωPBE-D3(BJ)": 86.4, "ωB97M-V in C-PCM": 90.0}]}, {"quantity": "the free energy of the whole reaction with the neutral reagent, between separate molecules with no explicit water at 25 °C, in kJ/mol", "methods_and_checks": ["Each cluster is a free molecule, whose name gives the bond that breaks after a dash, or as atoms 1 and 2 of its SMILES, and one step's rate isn't a film's etch rate. The functionals' values are def2-TZVPD single points by PySCF 2.15.1, in SMD water unless another continuum is named, on B3LYP-D4's structures, which a learned potential proposed, and with B3LYP-D4's vibrations. Any CCSD(T) is Psi4 1.11's DLPNO, with MP2's correction to the basis limit and ωB97M-V's solvation. The separate reactants are the cluster alone, and the etchant with its waters, each at 1 mol/L but for water, which is pure.", "Against eight measured equilibria, ωB97M-V's net reactions are 28 kJ/mol (109%) too favourable for the four in which HF replaces a borate's OH, and 6 (47%) off on average for the rest.", {"for": ["HF"], "about": "Against the NBS tables (Wagman et al., J. Phys. Chem. Ref. Data 11, Suppl. 2, 1982), ωB97M-V in SMD hydrates a lone HF 14 kJ/mol (43%) too weakly, and a water 4 kJ/mol (16%) too strongly, which by itself makes the side with HF too high."}], "members": [{"member": "water", "ωB97M-V": -74.4, "PBE0-D3(BJ)": -53.9, "r²SCAN-D4": -68.5, "LC-ωPBE-D3(BJ)": -62.4, "CCSD(T)": -64.4, "ωB97M-V in C-PCM": -77.4}, {"member": "HF", "ωB97M-V": -106.0, "PBE0-D3(BJ)": -83.6, "r²SCAN-D4": -103.0, "LC-ωPBE-D3(BJ)": -91.3, "CCSD(T)": -97.1, "ωB97M-V in C-PCM": -106.4}, {"member": "H₂O₂, as an oxidant", "ωB97M-V": -507.9, "PBE0-D3(BJ)": -482.0, "r²SCAN-D4": -497.7, "LC-ωPBE-D3(BJ)": -498.6, "CCSD(T)": -514.0, "ωB97M-V in C-PCM": -510.0}, {"member": "peracetic acid, as an oxidant", "ωB97M-V": -511.3, "PBE0-D3(BJ)": -483.0, "r²SCAN-D4": -491.6, "LC-ωPBE-D3(BJ)": -503.0, "CCSD(T)": -514.6, "ωB97M-V in C-PCM": -511.4}], "agreement": {"margin": 4.0, "all methods": {"on_each_member's_sign": {"agree": 4, "disagree": 0}, "on_each_pair's_order": {"agree": 5, "disagree": 1}}, "PBE0-D3(BJ) against ωB97M-V": {"on_each_member's_sign": {"agree": 4, "disagree": 0}, "on_each_pair's_order": {"agree": 5, "disagree": 0, "too_close_to_tell": 1}, "mean_difference": 24.3, "mean_absolute_difference_as_percent_of_the_mean_size": 8.1, "mean_absolute_difference_in_changes_between_members_as_percent_of_their_mean_size": 1.6}, "r²SCAN-D4 against ωB97M-V": {"on_each_member's_sign": {"agree": 4, "disagree": 0}, "on_each_pair's_order": {"agree": 5, "disagree": 0, "too_close_to_tell": 1}, "mean_difference": 9.7, "mean_absolute_difference_as_percent_of_the_mean_size": 3.2, "mean_absolute_difference_in_changes_between_members_as_percent_of_their_mean_size": 3.2}, "LC-ωPBE-D3(BJ) against ωB97M-V": {"on_each_member's_sign": {"agree": 4, "disagree": 0}, "on_each_pair's_order": {"agree": 5, "disagree": 0, "too_close_to_tell": 1}, "mean_difference": 11.1, "mean_absolute_difference_as_percent_of_the_mean_size": 3.7, "mean_absolute_difference_in_changes_between_members_as_percent_of_their_mean_size": 1.3}, "CCSD(T) against ωB97M-V": {"on_each_member's_sign": {"agree": 4, "disagree": 0}, "on_each_pair's_order": {"agree": 5, "disagree": 0, "too_close_to_tell": 1}, "mean_difference": 2.37, "mean_absolute_difference_as_percent_of_the_mean_size": 2.4, "mean_absolute_difference_in_changes_between_members_as_percent_of_their_mean_size": 3.5}, "ωB97M-V in C-PCM against ωB97M-V": {"on_each_member's_sign": {"agree": 4, "disagree": 0}, "on_each_pair's_order": {"agree": 5, "disagree": 0, "too_close_to_tell": 1}, "mean_difference": -1.4, "mean_absolute_difference_as_percent_of_the_mean_size": 0.5, "mean_absolute_difference_in_changes_between_members_as_percent_of_their_mean_size": 0.6}}}]}